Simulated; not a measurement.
{"material": "amorphous In₃₈Sn₃₆Zn₂₆ oxide", "nominal_atomic_percent": {"In": 14.9, "O": 60.78, "Sn": 14.12, "Zn": 10.2}, "how_its_cells_were_made": "The learned potential PET-MAD-S 1.6 cooled 6 melts of about 99 atoms (starting temperature 3400 to 3900 K) at 75 to 86 K/ps, with its pressure corrected to DFT's, to 45% of their starting temperature, and then to 300 K in a few ps. VASP, in r²SCAN+rVV10 without spin, then relaxed each glass's atoms and volume at 0 K. Springs kept the hot anions from pairing. So fast a quench leaves more disorder than a real glass has, and the composition may really crystallise or unmix.", "cell": "Number 3 of 6. One cell's values scatter about the glass's.", "atoms_in_the_cell": {"In": 14, "O": 59, "Sn": 14, "Zn": 10}, "structure": {"method": "A learned potential's quench, last relaxed in r²SCAN+rVV10 by our DFT code.", "cubic_cell_side_angstrom": 10.753, "positions_angstrom": {"In": [[5.84, 0.39, 3.31], [4.9, 2.31, 0.89], [6.39, 8.06, 4.14], [7.35, 2.88, 5.79], [2.21, 0.26, 1.57], [4.23, 4.26, 8.51], [6.94, 6.3, 6.79], [3.5, 8.04, 2.49], [7.25, 3.3, 9.03], [9.42, 5.31, 4.27], [10.62, 3.19, 0.23], [10.28, 9.21, 10.54], [4.44, 1.9, 6.28], [5.58, 7.48, 10.73]], "O": [[2.66, 3.94, 9.86], [0.26, 2.66, 8.74], [10.2, 4.96, 9.89], [2.91, 2.76, 7.55], [8.59, 8.16, 9.58], [7.98, 5.34, 8.44], [8.68, 2.69, 7.5], [1.11, 4.48, 1.6], [8.02, 8.13, 6.8], [1.41, 1.76, 0.29], [0.72, 8.06, 9.06], [3.8, 6.51, 9.67], [1.38, 1.42, 3.18], [2.3, 9.82, 5.71], [0.09, 8.37, 5.92], [5.9, 8.51, 8.85], [1.14, 0.23, 8.05], [3.51, 3.64, 1.98], [7.31, 9.95, 4.31], [6.8, 1.19, 1.57], [5.39, 7.81, 6.05], [9.74, 7.22, 0.95], [1.85, 9.27, 2.63], [6.94, 5.86, 0.13], [4.12, 0.86, 2.09], [1.5, 9.81, 0.03], [8.39, 2.72, 10.68], [2.02, 6.9, 1.0], [4.75, 9.35, 3.67], [3.25, 9.06, 8.51], [2.86, 2.36, 4.98], [6.67, 7.71, 1.96], [8.34, 2.32, 4.04], [6.72, 0.23, 9.25], [6.14, 3.65, 2.09], [9.8, 2.11, 1.91], [4.77, 10.71, 6.91], [8.99, 9.96, 1.21], [5.89, 3.02, 7.37], [5.8, 1.9, 4.76], [3.86, 1.04, 9.8], [4.91, 5.55, 7.07], [2.33, 7.2, 7.01], [8.43, 4.89, 2.43], [3.03, 7.33, 4.4], [8.57, 7.6, 4.04], [0.3, 5.03, 6.46], [10.2, 10.4, 4.16], [0.29, 6.53, 3.8], [8.76, 10.6, 6.79], [8.0, 4.88, 5.68], [4.51, 6.19, 1.57], [5.95, 5.98, 4.09], [5.44, 3.54, 10.06], [0.14, 3.63, 4.07], [4.1, 8.87, 0.5], [2.6, 4.81, 4.84], [9.33, 0.01, 9.28], [0.19, 1.7, 5.91]], "Sn": [[2.96, 5.11, 0.68], [2.09, 1.84, 9.19], [4.83, 10.32, 8.86], [7.95, 2.86, 2.03], [10.21, 1.66, 3.87], [6.45, 5.61, 2.18], [1.45, 6.4, 5.42], [10.05, 1.16, 7.71], [1.43, 9.02, 7.4], [8.76, 6.27, 10.16], [2.47, 8.14, 10.2], [2.05, 3.43, 3.33], [7.82, 9.49, 8.32], [8.96, 9.22, 5.27]], "Zn": [[0.99, 9.1, 4.24], [1.43, 3.4, 6.2], [8.56, 8.38, 2.15], [8.07, 0.55, 0.15], [4.3, 5.89, 5.06], [1.85, 0.78, 5.13], [9.95, 4.45, 7.94], [4.21, 7.33, 7.69], [0.35, 6.29, 1.88], [4.15, 9.26, 5.56]]}}, "density": {"method": "The volume that VASP's r²SCAN+rVV10 gave after the learned potential's quench.", "known_error": "It was 4% from the measured density (root mean square) in 45 oxide glasses and dense films.", "g_per_cm3": 6.5}, "thermal_conductivity": {"method": "Calculated by the harmonic theory of Allen and Feldman, in r²SCAN+rVV10 without spin, by our plane-wave PAW DFT code. That relaxed the cell's atoms again at its volume, to 0.003 eV/Å, and found its force constants by perturbation theory, at 500 eV and Γ. They were interpolated to 4×4×4 wavevectors, with the long-ranged forces of the Born charges. A mode's diffusivity sums its couplings to the others by the heat flux, and we gave that sum's delta function a Gaussian's standard deviation of 1 meV, which is four spacings of the lower half of the modes. The modes have Bose–Einstein statistics, and the structure is frozen at every temperature. Anharmonicity, the long free paths of sound waves, any electrons' heat and a film's interfaces are left out.", "known_error": "It usually reads low, and it failed its check on films. For about 55 bulk oxide glasses at room temperature, it gave a median 0.8 of the measured value, and 0.65 to 1.1 for eight in ten. About a quarter of those were measured as diffusivities, which we multiplied by our own heat capacities. For 19 oxide and nitride films the median was 0.8 too, but that range was 0.5 to 1.6, and it predicted the changes between one laboratory's films no better than assuming none. In–Zn and In–Ga–Zn oxides read 0.45 to 0.75, and no oxide of Hf or Zr could be checked. Other temperatures are nearly unchecked, and the cold values can be much lower still, as Si₃N₄'s was at 100 K.", "at_300_k_w_per_m_k": 0.805, "along_x_y_and_z_at_300_k_w_per_m_k": [0.88, 0.733, 0.801], "by_temperature_w_per_m_k": {"100 K": 0.443, "150 K": 0.586, "200 K": 0.686, "250 K": 0.756, "300 K": 0.805, "400 K": 0.864, "500 K": 0.896, "600 K": 0.915}}, "dielectric_response": {"method": "Perturbation theory in r²SCAN+rVV10 by our DFT code, on a shifted 2×2×2 mesh, with the ions' part from the harmonic modes at Γ. One soft mode can dominate that part in a cell.", "known_error": "These weren't themselves checked against measurements. In 356 oxide cells both constants were a median 2% above those of a method in VASP, whose static constant erred by about 25% against measured oxides. That one was 1.6 to 1.8 times too high for five of nine films with much La or Zr, and only 0.4 to 0.6 of the four highest measured constants, those of Nb₂O₅, SrTa₂O₆, LaLuO₃ and a bismuth borate.", "electronic_dielectric_constant": 4.36, "static_dielectric_constant": 14.9, "mean_born_charges_e": {"In": 3.28, "O": -2.1, "Sn": 4.01, "Zn": 2.19}}, "run_times": ["r²SCAN+rVV10 relaxation, perturbation theory with a field and Allen–Feldman sums in our DFT code (97 atoms): 643 s on 16 vCPUs (AMD EPYC)."]}